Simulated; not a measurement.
{"material": "Cmce CoGe₂(110) on Pnma CoB(110)", "family": "joints between two conductors", "design": {"substrate": "CoB", "film": "CoGe2", "fit": 1}, "method": "One abrupt interface between two stoichiometric slabs in vacuum, at 0 K, with the film strained to the substrate. Indices are on the axes of each space group's standard setting. Each crystal was relaxed beforehand in r²SCAN+rVV10 in VASP. The learned potential PET-MAD ranked its faces and endings, and with D3 chose the arrangement, and but for magnetic metals and some other magnets set the film's thinning and inner displacements and each slab's far face, which DFT holds as they are. r²SCAN+rVV10 in our DFT code (PAW, 480 eV, dipole correction) relaxed up to 6 Å on each side of the interface, and the same atoms of each slab alone, for up to three pairs of endings. The values are those of the pair with the highest work of separation less the cost of its two cuts, which is the potential's less what the bare slabs gain in DFT.", "check_against_measurements": {"summary": "The works were compared with published values for 30 pairs. The 6 pairs of solid elements, whose values rest on estimated surface energies, were 0.27 J/m² off (root mean square), but the 24 of a metal on a carbide, nitride or boride, mostly measured as liquid drops and then raised by 28% (the median by which the solid metals' calculated surface energies exceed their liquids' measured surface tensions), were 1.3 J/m² too high on average, and their differences hardly beat predicting none (1.15 against 1.26 J/m²). The work functions of 41 faces, nearly all of elements, were 0.31 eV off, and 0.11 eV too low on average. Works between other compounds, and the distance, are unchecked. About a fifth of the library was added after this comparison: most of its magnets, ordered alloys and semimetals, every crystal of over 24 atoms, and those with Pr, Nd or a noble gas.", "properties": {"work of separation": {"bar": "missed, with an error in a change of 1.18 J/m², against a bar of 0.45 and 1.44 for predicting no change", "least_change_taken_as_resolved": "1.45 J/m²"}, "contact potential": {"bar": "missed, with an error in a change of 0.41 eV, against a bar of 0.30 and 0.82 for predicting no change", "least_change_taken_as_resolved": "0.45 eV"}}}, "warnings": ["Nothing tests how far the two crystals would react in time, or whether this interface could be grown. Other faces, endings or oxygen contents can give very different values."], "caution": "Some of these results are doubtful; see the notes after them.", "substrate": {"formula": "CoB", "space_group": "Pnma", "lattice_lengths_A": [5.106, 3.041, 3.88], "face": "(110)", "cells_in_the_ending": 1, "outer_planes_before_relaxing": "B, Co at 0.4 Å, Co at 0.8 Å, B₂ at 1.2 Å (the cut goes through a plane of B₂, and leaves it partly filled, with B)", "on_the_relaxed_bare_face": "each element's outermost atom lies at a depth of 0.0 Å for B and 0.3 Å for Co", "bare_work_function_eV": 5.31}, "film": {"formula": "CoGe2", "space_group": "Cmce", "lattice_lengths_A": [10.748, 5.582, 5.584], "face": "(110)", "cells_in_the_ending": 1, "outer_planes_before_relaxing": "Co, Ge₂ at 0.6 Å, CoGe at 1.3 Å, CoGe at 2.4 Å", "on_the_relaxed_bare_face": "each element's outermost atom lies at a depth of 0.0 Å for Co and 0.1 Å for Ge", "note": "The lattice lengths are the unstrained crystal's, and the bare levels the strained film's.", "bare_work_function_eV": 4.72}, "fit": "2 cells of CoGe₂(110) on 3 of CoB(110), with [1-10] along [1-10], in 69.2 Å² and 156 atoms; the film is strained by +4.2% and −1.9% in the plane and −0.5% along its normal", "values": {"work_of_separation_J_per_m2": 3.83, "shortest_distance_across_A": 1.95, "contact_potential_eV": -0.59}, "standard_errors": {}, "definitions": {"work_of_separation_J_per_m2": "The energy to part the interface into two relaxed slabs, with the film still strained.", "shortest_distance_across_A": "The shortest distance between an atom of the substrate and one of the film.", "contact_potential_eV": "The film's work function less the substrate's, on the bare faces that join."}, "search": ["the learned potential PET-MAD, with D3's dispersion, relaxed 120 placings of 6 pairs of endings, and has a work of separation of 4.14 J/m² for this one", "CoB ends, before relaxing and in one cell of its face, in B, Co at 0.4 Å, Co at 0.8 Å, B₂ at 1.2 Å (the cut goes through a plane of B₂, and leaves it partly filled, with B)", "CoGe₂ ends, before relaxing and in one cell of its face, in Co, Ge₂ at 0.6 Å, CoGe at 1.3 Å, CoGe at 2.4 Å"], "other_endings": ["in the same DFT with CoB ending in Co, B₂ at 0.5 Å, Co at 0.9 Å, Co at 1.3 Å, which ranks 0.23 J/m² behind: contact potential −0.52 eV and work of separation 3.49 J/m², with a bare work function of 5.23 eV for CoB and Co–B nearest across (its joined cell's furthest atom, of Co, moved 1.05 Å; less sure, for a rearranged bare slab)", "in the same DFT with CoB ending in Co, B₂ at 0.5 Å, Co at 0.9 Å, Co at 1.3 Å and CoGe₂ ending in CoGe, Ge₂ at 0.8 Å, CoGe at 1.5 Å, CoGe at 2.6 Å, which ranks 0.61 J/m² behind: contact potential −0.57 eV and work of separation 3.21 J/m², with a bare work function of 5.23 eV for CoB, a bare work function of 4.66 eV for CoGe₂ and Co–B nearest across (its joined cell's furthest atom, of Co, moved 0.75 Å)"], "bonding": "shortest distance across 1.95 Å (Co–B, the film's atom first); contacts within 1.17 times their covalent radii and 0.7 Å of both atoms' shortest: Co–B 8.7 per nm² at 1.95–2.05 Å, Ge–B 5.8 per nm² at 2.21–2.34 Å, Ge–Co 17.3 per nm² at 2.38–2.78 Å, Co–Co 10.1 per nm² at 2.43–2.62 Å", "structure": {"cell_A": [[0.0, 5.943, 0.0], [-11.64, 0.0, 0.0], [0.0, 0.0, 35.84]], "symbols": "B Co Co B B Co Co B B Co Co B B Co Co B B Co Co B B Co Co B B Co Co B B Co Co B B Co Co B B Co Co B B Co Co B B Co Co B B Co Co B B Co Co B B Co Co B B Co Co B B Co Co B B Co Co B B Co Co B B Co Co B B Co Co B B Co Co B B Co Co B B Co Co B Ge Ge Co Ge Ge Co Ge Ge Co Ge Ge Co Ge Ge Co Ge Ge Co Ge Ge Co Ge Ge Co Ge Ge Co Ge Ge Co Ge Ge Co Ge Ge Co Ge Ge Co Ge Ge Co Ge Ge Co Ge Ge Co Ge Ge Co Ge Ge Co Ge Ge Co Ge Ge Co", "substrate_atoms": 96, "positions_from_the_learned_potential_A": [[-6.37, 0.1, 6.77], [-4.37, 5.48, 7.1], [-7.24, 1.76, 7.52], [-5.31, 1.22, 7.62], [-7.28, 3.75, 7.82], [-5.33, 3.15, 8.27], [-6.32, 5.45, 8.69], [-4.38, 4.82, 8.97], [-6.28, 1.55, 9.21], [-4.38, 0.89, 9.61], [-7.28, 3.27, 9.93], [-5.34, 2.63, 10.3], [-7.29, 5.27, 10.5], [-5.34, 4.63, 10.89], [-6.31, 1.05, 11.24], [-4.37, 0.39, 11.62], [-6.31, 3.08, 11.79], [-4.36, 2.42, 12.17], [-7.28, 4.78, 12.54], [-5.34, 4.12, 12.92], [-7.27, 0.85, 13.08], [-5.34, 0.21, 13.48], [-6.29, 2.55, 13.83], [-4.37, 1.91, 14.24], [-6.3, 4.57, 14.4], [-4.37, 3.97, 14.77], [-7.27, 0.29, 15.14], [-5.36, 5.64, 15.51], [-7.29, 2.27, 15.67], [-5.38, 1.65, 16.07], [-6.37, 3.98, 16.37], [-4.43, 3.46, 16.74], [-2.49, 0.1, 6.77], [-0.49, 5.48, 7.1], [-3.36, 1.76, 7.52], [-1.43, 1.22, 7.62], [-3.4, 3.75, 7.82], [-1.45, 3.15, 8.27], [-2.44, 5.45, 8.69], [-0.5, 4.82, 8.97], [-2.4, 1.55, 9.21], [-0.5, 0.89, 9.61], [-3.4, 3.27, 9.93], [-1.46, 2.63, 10.3], [-3.41, 5.27, 10.5], [-1.46, 4.63, 10.89], [-2.43, 1.05, 11.24], [-0.49, 0.39, 11.62], [-2.43, 3.08, 11.79], [-0.49, 2.43, 12.17], [-3.4, 4.78, 12.54], [-1.48, 4.15, 12.93], [-3.41, 0.86, 13.11], [-1.48, 0.23, 13.49], [-2.44, 2.58, 13.83], [-0.5, 1.94, 14.2], [-2.43, 4.62, 14.44], [-0.49, 3.98, 14.77], [-3.41, 0.34, 15.22], [-1.46, 5.7, 15.53], [-3.41, 2.4, 15.7], [-1.44, 1.75, 16.0], [-2.37, 4.14, 16.47], [-0.38, 3.51, 16.76], [-10.25, 0.1, 6.77], [-8.25, 5.48, 7.1], [-11.12, 1.76, 7.52], [-9.19, 1.22, 7.62], [-11.16, 3.75, 7.82], [-9.21, 3.15, 8.27], [-10.2, 5.45, 8.69], [-8.26, 4.82, 8.97], [-10.16, 1.55, 9.21], [-8.26, 0.89, 9.61], [-11.16, 3.27, 9.93], [-9.22, 2.63, 10.3], [-11.17, 5.27, 10.5], [-9.22, 4.63, 10.89], [-10.19, 1.05, 11.24], [-8.25, 0.39, 11.62], [-10.19, 3.08, 11.79], [-8.24, 2.43, 12.17], [-11.17, 4.78, 12.55], [-9.23, 4.14, 12.91], [-11.18, 0.86, 13.1], [-9.22, 0.23, 13.47], [-10.2, 2.58, 13.79], [-8.22, 1.89, 14.18], [-10.18, 4.62, 14.4], [-8.23, 3.92, 14.72], [-11.17, 0.37, 15.13], [-9.19, 5.63, 15.53], [-11.15, 2.37, 15.64], [-9.19, 1.67, 15.92], [-10.06, 4.01, 16.34], [-8.3, 3.29, 16.72], [-3.64, 3.27, 29.07], [-1.11, 3.6, 28.5], [-5.16, 5.06, 28.11], [-3.78, 1.0, 27.75], [-0.78, 0.98, 27.69], [-5.2, 2.84, 26.97], [-3.22, 4.37, 26.84], [-0.3, 4.85, 25.95], [-2.28, 0.38, 25.81], [-3.75, 2.2, 25.21], [-0.84, 2.23, 25.19], [-2.29, 4.1, 24.61], [-4.27, 5.61, 24.42], [-1.37, 0.15, 23.51], [-5.21, 1.65, 23.32], [-3.74, 3.51, 22.75], [-0.84, 3.52, 22.73], [-5.21, 5.37, 22.17], [-3.22, 0.93, 21.99], [-0.3, 1.43, 21.03], [-2.28, 2.92, 20.93], [-3.73, 4.78, 20.34], [-0.88, 4.83, 20.34], [-2.35, 0.73, 19.68], [-4.31, 2.22, 19.72], [-1.45, 2.75, 18.57], [-5.12, 4.05, 18.52], [-3.66, 5.72, 17.77], [-0.94, 0.02, 17.78], [-3.42, 2.05, 17.63], [-9.46, 3.27, 29.07], [-6.93, 3.6, 28.5], [-10.98, 5.06, 28.11], [-9.6, 1.0, 27.75], [-6.6, 0.98, 27.69], [-11.02, 2.84, 26.97], [-9.04, 4.37, 26.84], [-6.12, 4.85, 25.95], [-8.1, 0.38, 25.81], [-9.57, 2.2, 25.21], [-6.66, 2.23, 25.19], [-8.11, 4.1, 24.61], [-10.09, 5.61, 24.42], [-7.19, 0.15, 23.51], [-11.03, 1.65, 23.32], [-9.56, 3.51, 22.75], [-6.66, 3.52, 22.73], [-10.99, 5.39, 22.15], [-9.03, 0.93, 21.93], [-6.18, 1.38, 21.06], [-8.15, 2.9, 20.83], [-9.54, 4.81, 20.26], [-6.64, 4.76, 20.27], [-7.95, 0.7, 19.47], [-10.04, 2.24, 19.52], [-7.13, 2.74, 18.46], [-11.19, 4.2, 18.5], [-9.57, 5.93, 17.74], [-6.51, 0.04, 17.66], [-11.09, 1.84, 17.52]], "relaxed_positions_A": [[-6.37, 0.1, 6.77], [-4.37, 5.48, 7.1], [-7.24, 1.76, 7.52], [-5.31, 1.22, 7.62], [-7.28, 3.75, 7.82], [-5.33, 3.15, 8.27], [-6.32, 5.45, 8.69], [-4.38, 4.82, 8.97], [-6.28, 1.55, 9.21], [-4.38, 0.89, 9.61], [-7.28, 3.27, 9.93], [-5.34, 2.63, 10.3], [-7.29, 5.27, 10.5], [-5.34, 4.63, 10.89], [-6.31, 1.05, 11.24], [-4.37, 0.39, 11.62], [-6.31, 3.08, 11.79], [-4.37, 2.43, 12.17], [-7.27, 4.77, 12.55], [-5.34, 4.13, 12.93], [-7.26, 0.87, 13.09], [-5.32, 0.23, 13.49], [-6.3, 2.56, 13.86], [-4.37, 1.93, 14.24], [-6.33, 4.6, 14.42], [-4.38, 4.0, 14.81], [-7.27, 0.33, 15.16], [-5.36, 5.67, 15.52], [-7.28, 2.31, 15.7], [-5.38, 1.69, 16.08], [-6.36, 4.01, 16.43], [-4.43, 3.48, 16.77], [-2.49, 0.1, 6.77], [-0.49, 5.48, 7.1], [-3.36, 1.76, 7.52], [-1.43, 1.22, 7.62], [-3.4, 3.75, 7.82], [-1.45, 3.15, 8.27], [-2.44, 5.45, 8.69], [-0.5, 4.82, 8.97], [-2.4, 1.55, 9.21], [-0.5, 0.89, 9.61], [-3.4, 3.27, 9.93], [-1.46, 2.63, 10.3], [-3.41, 5.27, 10.5], [-1.46, 4.63, 10.89], [-2.43, 1.05, 11.24], [-0.49, 0.39, 11.62], [-2.43, 3.08, 11.79], [-0.5, 2.44, 12.17], [-3.39, 4.77, 12.57], [-1.47, 4.15, 12.94], [-3.4, 0.87, 13.11], [-1.47, 0.26, 13.49], [-2.44, 2.6, 13.86], [-0.5, 1.96, 14.21], [-2.43, 4.64, 14.46], [-0.49, 4.01, 14.8], [-3.41, 0.37, 15.23], [-1.45, 5.72, 15.55], [-3.4, 2.42, 15.71], [-1.44, 1.76, 16.03], [-2.35, 4.16, 16.54], [-0.37, 3.51, 16.77], [-10.25, 0.1, 6.77], [-8.25, 5.48, 7.1], [-11.12, 1.76, 7.52], [-9.19, 1.22, 7.62], [-11.16, 3.75, 7.82], [-9.21, 3.15, 8.27], [-10.2, 5.45, 8.69], [-8.26, 4.82, 8.97], [-10.16, 1.55, 9.21], [-8.26, 0.89, 9.61], [-11.16, 3.27, 9.93], [-9.22, 2.63, 10.3], [-11.17, 5.27, 10.5], [-9.22, 4.63, 10.89], [-10.19, 1.05, 11.24], [-8.25, 0.39, 11.62], [-10.19, 3.08, 11.79], [-8.25, 2.44, 12.16], [-11.16, 4.78, 12.57], [-9.22, 4.15, 12.93], [-11.16, 0.87, 13.1], [-9.2, 0.25, 13.47], [-10.21, 2.59, 13.82], [-8.24, 1.92, 14.19], [-10.18, 4.64, 14.42], [-8.25, 3.95, 14.76], [-11.16, 0.39, 15.14], [-9.19, 5.67, 15.56], [-11.12, 2.4, 15.66], [-9.19, 1.72, 15.97], [-10.06, 4.06, 16.41], [-8.28, 3.35, 16.74], [-3.65, 3.35, 29.13], [-1.12, 3.68, 28.56], [-5.17, 5.14, 28.17], [-3.78, 1.08, 27.81], [-0.79, 1.06, 27.75], [-5.21, 2.93, 27.03], [-3.22, 4.45, 26.9], [-0.3, 4.93, 26.01], [-2.28, 0.46, 25.87], [-3.75, 2.28, 25.28], [-0.84, 2.31, 25.26], [-2.29, 4.18, 24.68], [-4.28, 5.7, 24.48], [-1.38, 0.23, 23.58], [-5.21, 1.73, 23.38], [-3.74, 3.59, 22.82], [-0.84, 3.61, 22.79], [-5.2, 5.46, 22.22], [-3.22, 1.01, 22.05], [-0.3, 1.51, 21.08], [-2.28, 2.96, 20.97], [-3.73, 4.83, 20.4], [-0.89, 4.87, 20.41], [-2.34, 0.79, 19.72], [-4.29, 2.28, 19.76], [-1.48, 2.77, 18.62], [-5.11, 4.08, 18.57], [-3.7, 5.75, 17.81], [-1.01, 0.07, 17.82], [-3.43, 2.06, 17.65], [-9.47, 3.35, 29.13], [-6.94, 3.68, 28.56], [-10.99, 5.14, 28.17], [-9.6, 1.08, 27.81], [-6.61, 1.06, 27.75], [-11.03, 2.93, 27.03], [-9.04, 4.45, 26.9], [-6.12, 4.93, 26.01], [-8.1, 0.46, 25.87], [-9.57, 2.28, 25.28], [-6.66, 2.31, 25.26], [-8.11, 4.18, 24.68], [-10.1, 5.7, 24.48], [-7.2, 0.23, 23.58], [-11.03, 1.73, 23.38], [-9.56, 3.59, 22.82], [-6.66, 3.61, 22.79], [-11.0, 5.49, 22.2], [-9.04, 1.02, 21.97], [-6.17, 1.46, 21.12], [-8.15, 2.94, 20.8], [-9.56, 4.86, 20.32], [-6.64, 4.82, 20.34], [-7.95, 0.74, 19.5], [-10.06, 2.32, 19.53], [-7.12, 2.8, 18.53], [-11.26, 4.24, 18.52], [-9.55, 5.96, 17.8], [-6.51, 0.09, 17.68], [-11.13, 1.84, 17.58]], "largest_force_eV_per_A": 0.033}, "notes_on_the_results": {"warnings": ["The joined cell has rearranged, moving an atom of Co in CoGe₂ by 1.8 Å, and another search could end elsewhere.", "Alone, the slab of CoGe₂ has rearranged, moving an atom of Co by 2.5 Å. Its bare levels are that slab's, and the work is measured against it."]}, "run_times": ["structure search with the learned potential PET-MAD and D3 (156 atoms): 717 s on 16 vCPUs (AMD EPYC).", "r²SCAN+rVV10 relaxation of a slab in our DFT code, 7 runs (60 to 156 atoms): 97 to 1,015 s each on 16 vCPUs (Intel Xeon).", "r²SCAN+rVV10 single point of a slab in our DFT code, 7 runs (60 to 156 atoms): 126 to 743 s each on 16 vCPUs (Intel Xeon)."]}